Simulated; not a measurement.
{"formula": "AgAuIn2O4", "space_group": "P-6m2", "property": "Bader charges", "method": {"name": "r²SCAN, with Bader's analysis of the density", "program": "our DFT code", "known_error": "In our tests on over 100 crystals, our DFT code's and VASP's mean charges of an element differed by 0.01 e in the median, and by about 0.3 e at most, in perchlorates, where our DFT code's match a calculation with all the electrons."}, "notes": ["A Bader charge is not an oxidation state: in a salt it's usually smaller, and in an alloy it also counts how the atoms share the space.", "Our own script averages the atoms' charges, and gives any maximum of the density on a bond between two like atoms of a non-metal or metalloid to those atoms.", "Electrons between the atoms, as in an electride, count as an atom's unless the density has a maximum there.", "The values leave out spin–orbit coupling.", "The remaining notes are on the crystal's structure and ground state.", "r²SCAN puts Cu's and Ag's filled d levels too high, so such a compound's gap is typically 0.8 to 1.5 eV too narrow, and can close."], "structure": {"cell": {"a": 3.301, "c": 12.506}, "sites": [["Ag", "1a", 0, 0, 0], ["Au", "1d", "1/3", "2/3", 0.5], ["In", "2i", "2/3", "1/3", 0.2519], ["O", "2g", 0, 0, 0.1667], ["O", "2h", "1/3", "2/3", 0.336]], "relaxed_in": "r²SCAN", "starting_structure": "a calculated one from the Open Quantum Materials Database"}, "values": {"mean_charges_e": {"Ag": 0.51, "Au": 0.41, "In": 1.96, "O": -1.21}, "mean_basin_volumes_Å3": {"Ag": 21.5, "Au": 22.5, "In": 11.7, "O": 12.6}}, "ground_state": {"method": "r²SCAN", "program": "our DFT code", "energy_above_hull_meV_per_atom": 19, "magnetic_order": "none"}, "notes_on_the_results": {"notes": ["The remaining notes are on the crystal's structure and ground state.", "Spin–orbit coupling takes the ground state's density of states at the Fermi level from 0.02 to 0.11 per eV per atom."]}, "run_times": {"this_property": ["Our DFT code, r²SCAN single point with Bader charges (8 atoms, 900 k-points): 16 s on 4 vCPUs (AMD EPYC)."]}}